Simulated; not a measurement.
{"formula": "ZnTe", "space_group": "F-43m", "property": "electronic permittivity and Born charges", "method": {"name": "HSE06 perturbation theory, with the ions held, on the structure from r²SCAN+rVV10", "program": "dft", "known_error": "In our tests of HSE06 on 19 crystals without moments, the electronic permittivity was typically 2% from the measured one, and at worst 35% too low."}, "notes": ["The indices and the reflectance, at normal incidence, hold well below the gap and above the vibrations, and the polarisability is by Clausius and Mossotti's relation.", "The structure's stability wasn't tested in HSE06.", "The values leave out spin–orbit coupling.", "The remaining notes are on the crystal's structure and ground state.", "The gap in r²SCAN+rVV10 is typically 20 to 30% too narrow, by our tests.", "With spin–orbit coupling a gap in r²SCAN+rVV10 is usually too narrow, so it needn't be nearer the real one than the gap without."], "structure": {"cell": {"a": 6.082}, "sites": [["Zn", "4a", 0, 0, 0], ["Te", "4c", 0.25, 0.25, 0.25]], "relaxed_in": "r²SCAN+rVV10", "starting_structure": "a measured one from the Crystallography Open Database"}, "values": {"electronic_permittivity": 7.33, "refractive_index": 2.71, "principal_refractive_indices": [2.708, 2.708, 2.708], "birefringence": 0.0, "reflectance_below_the_gap": 0.212, "electronic_polarisability_Å3_per_formula_unit": 9.11, "electronic_permittivity_tensor": [[7.33, 0, 0], [0, 7.33, 0], [0, 0, 7.33]], "born_charges_e": [{"site": "Zn", "mean": 2.01}, {"site": "Te", "mean": -2.01}]}, "measured": ["The measured electronic permittivity is 7.28, at 300 K, from the refractive index (quoted by Li, Journal of Physical and Chemical Reference Data, 1984).", "The measured refractive index is 2.719, for light of 2,000 nm, at 293 K, by a fit to measured indices (assessed by Li, Journal of Physical and Chemical Reference Data, 1984).", "An index that is measured with visible or near-infrared light lies above its long-wavelength limit, and the more so the nearer the light is to the gap.", "Measured: electronic permittivity 7.28 (300 K).", "Measured: electronic permittivity 7.28.", "Measured: electronic permittivity 7.28 (sphalerite).", "Measured: refractive index 2.7 (n_infinity, electronic long-wavelength limit).", "Measured: refractive index 2.71 (at 2060 nm, 298 K).", "Measured: refractive index 3.06 (cubic, point group -43m, single crystal, at 589 nm)."], "ground_state": {"method": "r²SCAN+rVV10", "program": "dft", "energy_above_hull_meV_per_atom": 0, "magnetic_order": "none"}, "run_times": {"this_property": ["HSE06 single point (2 atoms, 4×4×4 k-mesh): 31 s on 16 vCPUs (Intel Xeon).", "HSE06 DFPT permittivity and Born charges with their ground state (2 atoms, 4×4×4 k-mesh, 6×6×6 k-mesh for the field's response in a reduced basis, 3×3×3 k-mesh for the exact exchange in that response): 32 s on 16 vCPUs (Intel Xeon).", "Together these used 17 vCPU-minutes."]}}